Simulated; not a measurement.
{"formula": "HfTiGe", "space_group": "P-62m", "property": "electric field gradients and quadrupole couplings", "method": {"name": "r²SCAN", "program": "dft", "known_error": "In our tests on 74 crystals, 83 quadrupole couplings of various elements lay typically 10% from the measured ones, and within 25% four times in five, though small ones can be far off."}, "notes": ["The gradients are for atoms at rest. Vzz is the tensor's principal value of largest size. A coupling is the size of eQVzz/h, for the isotope's tabulated quadrupole moment Q (Stone, IAEA, INDC(NDS)-0833, 2021). A site's number counts its element's sites in the structure's order.", "Spin–orbit coupling is left out, which can move the gradients at and beside Hf. In our tests it moved some heavy elements' by next to nothing, and Bi's in Bi₂Se₃ by over half."], "caution": "Some of these results are doubtful; see the notes after them.", "structure": {"cell": {"a": 7.051, "c": 3.69}, "sites": [["Hf", "3f", 0.4053, 0, 0], ["Ti", "3g", 0.75, 0, 0.5], ["Ge", "1a", 0, 0, 0], ["Ge", "2d", "1/3", "2/3", 0.5]], "relaxed_in": "r²SCAN", "starting_structure": "a calculated one from the Open Quantum Materials Database"}, "values": {"sites": {"Hf": {"Vzz_1e21_V_per_m2": -8.13, "asymmetry": 0.8, "isotope": "177Hf", "quadrupole_coupling_size_MHz": 663, "highest_NQR_line_MHz": 132}, "Ti": {"Vzz_1e21_V_per_m2": 1.79, "asymmetry": 0.7, "Vzz_axis": "along c", "isotope": "49Ti", "quadrupole_coupling_size_MHz": 10.7, "highest_NQR_line_MHz": 2.17}, "Ge1": {"Vzz_1e21_V_per_m2": -4.92, "asymmetry": 0.0, "isotope": "73Ge", "quadrupole_coupling_size_MHz": 23.3, "highest_NQR_line_MHz": 3.88}, "Ge2": {"Vzz_1e21_V_per_m2": 4.04, "asymmetry": 0.0, "isotope": "73Ge", "quadrupole_coupling_size_MHz": 19.2, "highest_NQR_line_MHz": 3.19}}}, "ground_state": {"method": "r²SCAN", "program": "dft", "energy_above_hull_meV_per_atom": 0, "magnetic_order": "none"}, "notes_on_the_results": {"notes": ["At Hf, Ge1 and Ge2, a coarser mesh of k-points may change the gradient by up to a quarter, or by 0.04 × 10²¹ V/m² where it is small.", "Where the asymmetry is near 1, Vzz's sign and axis say little."]}, "run_times": {"this_property": ["r²SCAN single point with electric field gradients (9 atoms, 3,168 k-points): 24 s on 16 vCPUs (AMD EPYC).", "r²SCAN single point with electric field gradients (9 atoms, 1,377 k-points): 47 s on 4 vCPUs (AMD EPYC).", "Together these used 9.5 vCPU-minutes."]}}